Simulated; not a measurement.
{"formula": "Cs2TlSbO4", "space_group": "I-4", "property": "effective masses", "method": {"name": "r²SCAN+rVV10 without spin–orbit coupling or phonons, as the bare bands' conductivity masses, averaged over each edge's carriers at 300 K", "program": "The DFT code and BoltzTraP2 26.3.1", "known_error": "We have no test on bands as narrow as its holes', whose masses depend strongly on the functional, and whose real carriers often hop as small polarons, while in our tests the electrons' masses of 12 semiconductors were 8% off HSE06's."}, "notes": ["A carrier's mass is the harmonic mean over directions.", "The distance to the next band is the least at one k-point, among the states within 0.1 eV of the edge.", "Spin–orbit coupling on its heavy atoms can change the masses markedly.", "Coordinates of k are in the reciprocal axes of the conventional cell.", "The remaining notes are on the crystal's structure and ground state.", "The gap in r²SCAN+rVV10 is typically 20 to 30% too narrow, by our tests.", "With spin–orbit coupling a gap in r²SCAN+rVV10 is usually too narrow, so it needn't be nearer the real one than the gap without."], "values": {"electron_mass_mₑ": 1.1, "electron_masses_by_direction_mₑ": {"in the ab plane": 1.5, "along c": 0.66}, "electron_density_of_states_mass_mₑ": 1.9, "effective_density_of_conduction_states_at_300_K_per_cm3": 6.4e+19, "conduction_bottom_at": "near k = (0, 0, 0.54)", "distance_to_the_next_conduction_band_eV": 0.56, "hole_mass_mₑ": 6.3, "hole_masses_by_direction_mₑ": {"in the ab plane": 6.2, "along c": 6.5}, "hole_density_of_states_mass_mₑ": 5.8, "effective_density_of_valence_states_at_300_K_per_cm3": 3.5e+20, "valence_top_at": "zone-boundary point k = (0, 0, 1)", "distance_to_the_next_valence_band_eV": 1.14}, "structure": {"cell": {"a": 6.886, "c": 8}, "sites": [["Cs", "2a", 0, 0, 0], ["Cs", "2c", 0, 0.5, 0.25], ["Tl", "2b", 0, 0, 0.5], ["Sb", "2d", 0, 0.5, 0.75], ["O", "8g", 0.1431, 0.323, 0.6178]], "relaxed_in": "r²SCAN+rVV10", "starting_structure": "a calculated one from the Alexandria database"}, "ground_state": {"method": "r²SCAN+rVV10", "program": "dft", "energy_above_hull_meV_per_atom": 81, "magnetic_order": "none"}, "run_times": {"this_property": ["r²SCAN+rVV10 single point with band energies (8 atoms, 4×4×4 k-mesh, bands at 46 k-points): 14 s on 4 vCPUs (Intel Xeon).", "r²SCAN+rVV10 single point with band energies, 4 runs (8 atoms, 4×4×4 k-mesh): from 8 s (bands at 286 k-points) to 13 s (bands at 320 k-points) on 16 vCPUs, summing to 39 s.", "BoltzTraP2, band interpolation and Boltzmann transport (8 atoms, 2 bands, 547 irreducible k-points): 7 s on 4 vCPUs (Intel Xeon).", "Together these used 12 vCPU-minutes."]}}